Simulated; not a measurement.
{"formula": "Tl3Sc2VS6", "space_group": "C2/m", "property": "relaxed structure and formation energy", "method": {"name": "r²SCAN", "program": "our DFT code", "known_error": "On compounds other than oxides and halides in our tests, it missed measured formation enthalpies by 0.06 eV per atom and volumes by 1.6% on average. Its competing phases and elements may have used any of our builds. Put on one zero, their energies agreed within 0.13 meV per atom in nine of ten, but about one magnetic run in fifty ended in another state."}, "notes": ["A learned potential took the relaxation's first steps, and DFT finished it. No distortion of lower symmetry was looked for, except any that an order of spins or orbitals brings, so the crystal may be unstable against one.", "The values with spin–orbit coupling rest on a further run, with no atom moved and the spins started along c. All the others leave it out. In our tests on six compounds, our DFT code and VASP differed by 0.01 eV per atom on average in the coupling's effect on the formation energy.", "The hull is built from a list of measured and predicted phases of these elements, in the same method. Most of those were relaxed by a learned potential and then loosely by DFT, which in a few left the potential's cell as it was.", "In our tests the cohesive energies of 22 transition metals missed by 0.4 eV per atom on average, and a compound carries its elements' errors in proportion.", "Without spin–orbit coupling, which lowers free atoms of Tl, Pb, Bi and Po, the cohesive energy is too high.", "A label such as Tl1 counts that element's sites, in the structure's order.", "Our list of phases has no other structure of this formula, so none was compared.", "r²SCAN can choose the wrong magnetic order, or give one to a crystal that really has none."], "caution": "Some of these results are doubtful; see the notes after them.", "values": {"formation_energy_eV_per_atom": -1.35, "energy_above_hull_meV_per_atom": 33, "cohesive_energy_eV_per_atom": 4.41, "band_gap_eV": 0.22, "gap_is_direct": false, "least_direct_gap_eV": 0.28, "density_g_per_cm3": 5.82, "volume_Å3_per_atom": 22.51, "magnetic_order": "ferromagnetic", "kind_of_order_is_decided_in_this_method": true, "net_moment_μB_per_formula_unit": 2.0, "formation_energy_with_spin_orbit_eV_per_atom": -1.313, "band_gap_with_spin_orbit_eV": 0.19, "dimensions_of_bonding": 3, "is_polar": false, "nearest_neighbours_Å": {"V–S": 2.47, "Sc–S": 2.59, "Tl–S": 3.15}, "neighbours": {"Tl1": "6 S (4 at 3.16 and 2 at 3.21 Å) and 6 Tl (2 at 3.67 and 4 at 3.77 Å)", "Tl2": "6 S (2 at 3.15, 2 at 3.19 and 2 at 3.22 Å) and 6 Tl at 3.67 to 3.80 Å", "Sc": "6 S (2 at 2.59 and 4 at 2.60 Å) and 3 Sc (1 at 3.69 and 2 at 3.76 Å) [ScS₆ octahedron, angles 83 to 95°]", "V": "6 S (4 at 2.47 and 2 at 2.56 Å) [VS₆ octahedron]", "S1": "1 V at 2.56 Å, 2 Sc at 2.59 Å and 3 Tl (2 at 3.15 and 1 at 3.21 Å)", "S2": "1 V at 2.47 Å, 2 Sc at 2.60 Å and 3 Tl (1 at 3.16, 1 at 3.19 and 1 at 3.22 Å)"}, "shortest_distances_of_other_pairs_Å": {"Sc–V": 3.73}, "lowest_mixture_of_other_formulas": [{"formula": "TlScS2", "space_group": "P6_3/mmc", "share_of_atoms": 0.571, "formation_energy_eV_per_atom": -1.594, "structure_is_from": "the Materials Project"}, {"formula": "V3S4", "space_group": "C2/m", "share_of_atoms": 0.167, "formation_energy_eV_per_atom": -1.304, "structure_is_from": "the Materials Project"}, {"formula": "Tl3ScS3", "space_group": "P2_1/m", "share_of_atoms": 0.167, "formation_energy_eV_per_atom": -1.109, "structure_is_from": "Alexandria"}, {"formula": "Tl3VS4", "space_group": "I-43m", "share_of_atoms": 0.095, "formation_energy_eV_per_atom": -0.739, "structure_is_from": "the Materials Project"}], "energy_above_that_mixture_meV_per_atom": 33}, "structure": {"cell": {"a": 6.509, "b": 11.149, "c": 7.764, "beta": 106.48}, "sites": [["Tl", "2a", 0, 0, 0], ["Tl", "4g", 0, 0.3296, 0], ["Sc", "4h", 0, 0.1654, 0.5], ["V", "2d", 0, 0.5, 0.5], ["S", "4i", 0.2385, 0, 0.6911], ["S", "8j", 0.2219, 0.3403, 0.6833]], "relaxed_in": "r²SCAN", "before_relaxation": {"source": "a calculated one from the Alexandria database", "space_group": "C2/m", "cell": {"a": 6.468, "b": 11.18, "c": 7.783, "beta": 106.07}, "sites": [["Tl", "2a", 0, 0, 0], ["Tl", "4g", 0, 0.3292, 0], ["Sc", "4h", 0, 0.1663, 0.5], ["V", "2d", 0, 0.5, 0.5], ["S", "4i", 0.2424, 0, 0.6892], ["S", "8j", 0.2214, 0.3403, 0.6844]]}}, "notes_on_the_results": {"notes": ["Through its 6 S, each Tl shares edges with 6 Tl, 4 Sc and 2 V, and corners with 4 Sc and 2 V. Through its 6 S, Sc shares edges with 6 Tl, 3 Sc and 3 V, and corners with 6 Tl. Through its 6 S, V shares edges with 6 Tl and 6 Sc, and corners with 6 Tl.", "The formation energy is relative to hcp Tl, hcp Sc (ferromagnetic in r²SCAN, unlike the real metal; the moments lower that metal by about 40 meV per Sc atom), bcc V and orthorhombic S₈.", "The band gap is indirect, from the zone-boundary point k = (0, 0, 0.5) to the zone-boundary point k = (0, 1, 0.5). Both edges of the gap belong to the majority spin. The least direct gap within one spin lies at the zone-boundary point k = (0, 1, 0.5). Here k is in the reciprocal axes of the conventional cell.", "Spin–orbit coupling changes the gap by at most a third, and on average narrows the direct gaps by under a third of the least one, so the bands are taken not to be inverted by it.", "Calculated moments can open a gap as narrow as this crystal's in one that is really a metal, as r²SCAN's do in TaSe₂, though a real gap may also be wider."]}, "run_times": {"relaxation_and_ground_state": ["The learned potential PET-OMat, first guess at the structure, which DFT may not use (12 atoms): 8 s on 4 vCPUs (AMD EPYC).", "Our DFT code, r²SCAN single point, 5 runs (12 atoms): from 15 s (63 k-points, light settings) to 52 s (84 k-points, spin-polarised, light settings) on 4 vCPUs (Intel Xeon), summing to 3.0 min.", "Our DFT code, r²SCAN single point, 8 runs (spin-polarised): from 16 s (12 atoms, 96 k-points, light settings) to 45 s (24 atoms, 48 k-points, light settings) on 16 vCPUs (Intel Xeon), summing to 4.3 min.", "Our DFT code, r²SCAN relaxation, 4 runs (spin-polarised): from 36 s (12 atoms, 180 k-points, 2 steps) to 64 s (12 atoms, 84 k-points, 8 steps) on 16 vCPUs (Intel Xeon), summing to 3.3 min.", "Our DFT code, r²SCAN single point with band energies, 3 runs (12 atoms, 192 k-points, spin-polarised): from 32 s (bands at 11 k-points) to 46 s (bands at 166 k-points) on 16 vCPUs (Intel Xeon), summing to 1.9 min.", "Our DFT code, r²SCAN single point with band energies (12 atoms, 48 k-points, bands at 13 k-points, spin-polarised): 49 s on 4 vCPUs (Intel Xeon).", "Our DFT code, r²SCAN+SOC single point with band energies, 2 runs (12 atoms, 48 k-points): 37 s (bands at 13 k-points) and 41 s (with a search for the band edges over many further k-points) on 16 vCPUs (Intel Xeon).", "Together these used 3.2 vCPU-hours."]}}